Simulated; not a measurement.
{"formula": "CaWO4", "space_group": "I4_1/amd", "property": "infrared spectrum", "method": {"name": "r²SCAN, from the harmonic vibrations at Γ and the Born charges", "program": "dft", "known_error": "In our tests of r²SCAN on 200 measured infrared and Raman lines of 41 crystals, half of the frequencies were within 1.6% and nine in ten within 7%, soft ones worst, but no intensity was compared with a measurement."}, "notes": ["By symmetry, the optical modes are 2A1g + 4B1g + B2g + 5Eg, seen in Raman spectra alone; 3A2u + 4Eu, seen in infrared spectra alone; and A1u + A2g + B1u + 2B2u, seen in neither.", "Only a few kinds of bond are examined in naming a mode's motion, so it may also stretch others.", "The lines are at their harmonic, transverse frequencies. Stability away from Γ wasn't calculated. Intensities are areas, averaged over directions and for a mole of the formula as it's written. A relative one has the largest as 100, and is null where symmetry forbids the line. Brackets give the direction of the field that is absorbed. Only the main shares of the kinetic energy are given.", "The values leave out spin–orbit coupling.", "The remaining notes are on the crystal's structure and ground state.", "In a wide-gap oxide of Ti, V, Nb, Ta, Mo or W, the gap in r²SCAN is typically 0 to 15% below the measured edge of absorption, by our tests."], "caution": "The crystal's structure or ground state is in some doubt; see the notes after the results.", "structure": {"origin_choice": 2, "cell": {"a": 7.367, "c": 6.648}, "sites": [["Ca", "4a", 0, 0.75, 0.125], ["W", "4b", 0, 0.25, 0.375], ["O", "16h", 0, 0.06, 0.2103]], "relaxed_in": "r²SCAN", "starting_structure": "a guess, made by putting other elements into a known structure and scaling its cell"}, "values": {"infrared_active_lines": 7, "strongest_line_cm-1": 842, "its_intensity_km_per_mol": 1691, "total_intensity_km_per_mol": 3424, "highest_polar_longitudinal_frequency_cm-1": 936, "lines": [{"frequency_cm-1": 72, "symmetry": "B1u", "relative_intensity": null, "raman_active": false, "kinetic_energy": "O 100%", "motion": "turns WO₄ groups"}, {"frequency_cm-1": 74, "symmetry": "Eg", "relative_intensity": null, "raman_active": true, "kinetic_energy": "O 47%, W 33%, Ca 20%"}, {"frequency_cm-1": 87, "symmetry": "Eg", "relative_intensity": null, "raman_active": true, "kinetic_energy": "O 59%, W 40%"}, {"frequency_cm-1": 110, "symmetry": "B1g", "relative_intensity": null, "raman_active": true, "kinetic_energy": "W 76%, O 19%", "motion": "shifts WO₄ groups"}, {"frequency_cm-1": 156, "symmetry": "A2g", "relative_intensity": null, "raman_active": false, "kinetic_energy": "O 100%", "motion": "turns WO₄ groups"}, {"frequency_cm-1": 167, "symmetry": "Eu (⊥ c)", "relative_intensity": 0, "raman_active": false, "kinetic_energy": "O 77%, Ca 15%", "motion": "turns WO₄ groups"}, {"frequency_cm-1": 180, "symmetry": "A2u (∥ c)", "relative_intensity": 24, "raman_active": false, "kinetic_energy": "Ca 73%, O 25%"}, {"frequency_cm-1": 182, "symmetry": "B1g", "relative_intensity": null, "raman_active": true, "kinetic_energy": "Ca 93%"}, {"frequency_cm-1": 217, "symmetry": "Eu (⊥ c)", "relative_intensity": 18, "raman_active": false, "kinetic_energy": "Ca 68%, O 23%"}, {"frequency_cm-1": 238, "symmetry": "Eg", "relative_intensity": null, "raman_active": true, "kinetic_energy": "Ca 78%"}, {"frequency_cm-1": 271, "symmetry": "Eu (⊥ c)", "relative_intensity": 10, "raman_active": false, "kinetic_energy": "O 89%", "motion": "bends WO₄ groups"}, {"frequency_cm-1": 283, "symmetry": "B2g", "relative_intensity": null, "raman_active": true, "kinetic_energy": "O 100%", "motion": "bends WO₄ groups"}, {"frequency_cm-1": 327, "symmetry": "A1g", "relative_intensity": null, "raman_active": true, "kinetic_energy": "O 100%", "motion": "bends WO₄ groups"}, {"frequency_cm-1": 330, "symmetry": "A2u (∥ c)", "relative_intensity": 0, "raman_active": false, "kinetic_energy": "O 66%, W 22%", "motion": "bends WO₄ groups"}, {"frequency_cm-1": 338, "symmetry": "Eg", "relative_intensity": null, "raman_active": true, "kinetic_energy": "O 92%", "motion": "bends WO₄ groups"}, {"frequency_cm-1": 344, "symmetry": "A1u", "relative_intensity": null, "raman_active": false, "kinetic_energy": "O 100%", "motion": "bends WO₄ groups"}, {"frequency_cm-1": 383, "symmetry": "B2u", "relative_intensity": null, "raman_active": false, "kinetic_energy": "O 100%", "motion": "bends WO₄ groups"}, {"frequency_cm-1": 393, "symmetry": "B1g", "relative_intensity": null, "raman_active": true, "kinetic_energy": "O 88%", "motion": "bends WO₄ groups"}, {"frequency_cm-1": 842, "symmetry": "B1g", "relative_intensity": null, "raman_active": true, "kinetic_energy": "O 89%", "motion": "stretches W–O antisymmetrically"}, {"frequency_cm-1": 842, "symmetry": "Eu (⊥ c)", "relative_intensity": 100, "raman_active": false, "kinetic_energy": "O 89%", "motion": "stretches W–O antisymmetrically"}, {"frequency_cm-1": 847, "symmetry": "A2u (∥ c)", "relative_intensity": 49, "raman_active": false, "kinetic_energy": "O 87%", "motion": "stretches W–O antisymmetrically"}, {"frequency_cm-1": 871, "symmetry": "Eg", "relative_intensity": null, "raman_active": true, "kinetic_energy": "O 89%", "motion": "stretches W–O antisymmetrically"}, {"frequency_cm-1": 972, "symmetry": "B2u", "relative_intensity": null, "raman_active": false, "kinetic_energy": "O 100%", "motion": "stretches W–O symmetrically"}, {"frequency_cm-1": 979, "symmetry": "A1g", "relative_intensity": null, "raman_active": true, "kinetic_energy": "O 100%", "motion": "stretches W–O symmetrically"}]}, "ground_state": {"method": "r²SCAN", "program": "dft", "energy_above_hull_meV_per_atom": 55, "magnetic_order": "none"}, "notes_on_the_results": {"notes": ["The Born charges, as means over directions and each element's atoms, are 2.79 for Ca, 3.65 for W and −1.61 for O. A line's dipole needn't follow from the mean Born charges, since their principal values run from −3.03 to −0.76 for O.", "The remaining notes are on the crystal's structure and ground state.", "The crystal lies 55 meV per atom above another structure of this formula, a measured one (COD 9009627) in space group I4_1/a."]}, "run_times": {"this_property": ["r²SCAN DFPT Γ-point phonons, permittivity and Born charges with their ground state (12 atoms, 45 k-points, further k-points of its own for the field's response): 12 s on 16 vCPUs (AMD EPYC)."]}}